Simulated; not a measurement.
{"subject": "Diffusion of B along the Σ5 (210)[001] symmetric tilt boundary of W (bcc)", "series": ["Solutes and the host's own atoms diffusing along the Σ5 (210)[001] symmetric tilt boundary of W (bcc), in which the moving element changes", "Diffusion of B along grain boundaries of W (bcc), in which the boundary changes", "Diffusion of B along the Σ5 (210)[001] symmetric tilt boundary of metals, in which the host changes"], "method": "Plane-wave PAW r²SCAN, at a cutoff of 330 eV, with no spin–orbit coupling, zero-point energy, tunnelling or entropy. The periodic cell has 146 sites and one defect, 7.1 Å from its images. Its size is fixed, as are the atoms at its second boundary, 13.2 Å away. The perfect crystal's cell has 128 sites, and meshes that are about as dense. A learned potential proposed the defect's forms and the hops between them, some of several atoms at once, within about 4.5 Å of the boundary. An optimiser of ours then relaxed on r²SCAN's forces the forms that might be lowest, and the forms and saddles of the lowest routes, aiming at 0.03 eV/Å, on 4 k-points and with a Gaussian smearing of 0.25 eV. Those runs had no spin. Hops in which atoms pass from site to site in a ring round the cell were left out. Each relaxed hop was traced from end to end, in steps that move no atom by more than about 1 Å, so a short one may have no points but its ends and its top. No frequencies were calculated. Each energy is a single point on 24 k-points, with a search for lower electronic states, extrapolated from a smearing of 0.15 eV. There the program solves a few k-points and interpolates to the rest, and the search's trials take a coarser mesh. The other methods are such single points on r²SCAN's deciding structures, on 24 k-points, scaled to their own volume of W: PBEsol (330 eV, lengths × 0.9952) and RPBE (330 eV, lengths × 1.0091). Lengths, charges and moments are r²SCAN's. A route is a chain of hops that carries B on without end, at least partly along the named direction, and its migration barrier is its highest point over that defect's lowest form. Each activation energy counts from the lowest state in its own cell, so where the boundary binds the mover it can have a higher one than the crystal and still carry more. An activation energy adds the cost of forming that defect from the lowest state of B in the same cell, with the host's atoms taken from or given to the perfect crystal. B was made to travel only as an interstitial.", "known_errors": "In random cases without a gap, a second search, twice as hard and on another potential, changed the easiest direction's value by 0.03 eV on average (2% of the mean value), and by over 0.1 eV in 4 of 32, and the other direction's by 0.02 eV on average (1% of the mean value), and by over 0.1 eV in 3 of 32. In tests, mostly of metals' grain boundaries, a new search in a cell of about twice the area changed the easiest direction's value by 0.15 eV on average (8% of the mean value), and by over 0.1 eV in 7 of 12, and the other direction's by 0.13 eV on average (6% of the mean value), and by over 0.1 eV in 3 of 11. One ordered boundary or interface at 0 K isn't a real one, which is more disordered and has many routes.", "lab_check": "This sort missed its lab check, of activation energies in metals. Differences between guests in one metal were off by 0.41 eV, or 148% of their measured size. Differences between metals' self-diffusion were off by 0.50 eV, or 54% of their measured size. Most guests' measurements are of the triple product, which includes segregation, and were compared with the route's top over the guest in the perfect crystal. The median of three of our higher-energy boundaries stood for a polycrystal. Each was taken in its easiest direction, though a real polycrystal needs the harder ones too.", "clean_boundary": {"method": "r²SCAN", "crystal": "bcc", "sigma": 5, "disorientation_deg": 36.87, "energy_J_m2": 2.856, "excess_volume_A": 0.3, "work_of_separation_J_m2": 5.21, "roomiest_hole_radius_A": 2.09, "roomiest_hole_radius_in_the_bulk_A": 1.77, "repeat_in_coincidence_cells": 4, "found_by": "A search of 7,752 trials on interatomic potentials, ranked by the learned PET-MAD, varied the grains' slide, the boundary's number of atoms and its repeat, at the crystal's composition. r²SCAN relaxed the lowest candidates, and this is the lowest of those that ended soundly, or the simplest that ties with it. Another form lies within 3% of its energy."}, "doubts": ["Some of these results are doubtful; see the notes after them."], "in_the_perfect_crystal": [{"defect": "B on a site", "searched": {"PET-MAD": {"starts": 5, "forms": 1}, "r²SCAN": {"forms": 1}}, "forms": [{"form": "A", "B": {"neighbours_A": {"W": [2.35, 2.35, 2.35, 2.35, 2.43]}, "next_atom_beyond_those_A": 3.24, "Voronoi_volume_A3": 14.9, "from_the_nearest_W_site_A": 0.78, "Bader_charge_e": -0.78}, "over_the_lowest_form_eV": {"r²SCAN": 0.0}}], "lowest_form_over_the_lowest_state_of_B_here_eV": {"r²SCAN": 0.6, "PBEsol": 0.4, "RPBE": 0.55}}, {"defect": "B as an interstitial", "searched": {"PET-MAD": {"starts": 18, "forms": 1, "paths": 9}, "r²SCAN": {"forms": 1, "paths": 1}}, "forms": [{"form": "A", "B": {"neighbours_A": {"W": [1.97, 1.97, 2.21, 2.21, 2.21, 2.21]}, "next_atom_beyond_those_A": 3.55, "Voronoi_volume_A3": 9.6, "Bader_charge_e": -1.28}, "over_the_lowest_form_eV": {"r²SCAN": 0.0}}], "lowest_form_over_the_lowest_state_of_B_here_eV": {"r²SCAN": 0.0, "PBEsol": 0.0, "RPBE": 0.0}, "main_hops": [{"hop": 1, "between_forms": ["A", "A"], "atoms_that_move_A": [["B", 1.58]], "B_at_the_top": {"neighbours_A": {"W": [2.03, 2.03, 2.03, 2.03]}, "next_atom_beyond_those_A": 2.79, "Voronoi_volume_A3": 10.5, "Bader_charge_e": -0.98}, "top_over_its_two_ends_eV": {"r²SCAN": [1.7, 1.7]}, "top_over_the_lowest_form_eV": {"r²SCAN": 1.7}}], "lowest_route_in_any_direction": {"hops_in_a_repeat": 2, "repeat_A": 3.17, "highest_hop": 1, "migration_barrier_eV": {"r²SCAN": 1.7, "PBEsol": 1.6, "RPBE": 1.57}}}], "at_the_boundary": [{"defect": "B on a site", "searched": {"PET-MAD": {"starts": 41, "forms": 26}, "r²SCAN": {"forms": 2}}, "forms": [{"form": "A", "B": {"height_A": 1.06, "neighbours_A": {"W": [2.31, 2.31, 2.31, 2.31, 2.33, 2.34, 2.34, 2.43, 2.98]}, "next_atom_beyond_those_A": 3.73, "Voronoi_volume_A3": 10.6, "from_the_nearest_W_site_A": 1.41, "Bader_charge_e": -1.16}, "host_atoms_well_off_their_sites": 2, "over_the_lowest_form_eV": {"r²SCAN": 0.0}}, {"form": "B", "B": {"height_A": 1.0, "neighbours_A": {"W": [2.32, 2.33, 2.36, 2.37, 2.38, 2.4, 2.43, 2.45, 2.76]}, "next_atom_beyond_those_A": 3.52, "Voronoi_volume_A3": 11.1, "from_the_nearest_W_site_A": 1.07, "Bader_charge_e": -1.1}, "host_atoms_well_off_their_sites": 1, "over_the_lowest_form_eV": {"r²SCAN": 0.08}}], "lowest_form_over_the_lowest_state_of_B_here_eV": {"r²SCAN": 0.0, "PBEsol": 0.0, "RPBE": 0.0}}, {"defect": "B as an interstitial", "searched": {"PET-MAD": {"starts": 224, "forms": 76, "paths": 713}, "r²SCAN": {"forms": 10, "paths": 11, "further_tops_looked_at": 26}}, "forms": [{"form": "A", "B": {"height_A": 1.12, "neighbours_A": {"W": [2.24, 2.25, 2.25, 2.25, 2.26, 2.33, 2.34, 2.57]}, "next_atom_beyond_those_A": 3.29, "Voronoi_volume_A3": 10.3, "Bader_charge_e": -1.21}, "over_the_lowest_form_eV": {"r²SCAN": 0.0}}, {"form": "B", "B": {"height_A": 1.12, "neighbours_A": {"W": [2.25, 2.25, 2.25, 2.25, 2.26, 2.33, 2.34, 2.57]}, "next_atom_beyond_those_A": 3.29, "Voronoi_volume_A3": 10.3, "Bader_charge_e": -1.21}, "over_the_lowest_form_eV": {"r²SCAN": 0.03}}, {"form": "C", "B": {"height_A": 0.61, "neighbours_A": {"W": [2.15, 2.15, 2.18, 2.18, 2.19, 2.29]}, "next_atom_beyond_those_A": 3.09, "Voronoi_volume_A3": 10.9, "Bader_charge_e": -1.23}, "over_the_lowest_form_eV": {"r²SCAN": 0.82}}, {"form": "D", "B": {"height_A": 0.62, "neighbours_A": {"W": [2.15, 2.15, 2.18, 2.18, 2.19, 2.29]}, "next_atom_beyond_those_A": 3.1, "Voronoi_volume_A3": 10.9, "Bader_charge_e": -1.23}, "over_the_lowest_form_eV": {"r²SCAN": 0.86}}, {"form": "E", "B": {"height_A": 0.6, "neighbours_A": {"W": [2.15, 2.15, 2.17, 2.18, 2.2, 2.29]}, "next_atom_beyond_those_A": 3.09, "Voronoi_volume_A3": 11.0, "Bader_charge_e": -1.22}, "over_the_lowest_form_eV": {"r²SCAN": 0.89}}, {"form": "F", "B": {"height_A": 0.47, "neighbours_A": {"W": [2.12, 2.13, 2.22, 2.25, 2.28, 2.34]}, "next_atom_beyond_those_A": 3.21, "Voronoi_volume_A3": 11.5, "Bader_charge_e": -1.17}, "over_the_lowest_form_eV": {"r²SCAN": 0.92}}, {"form": "G", "B": {"height_A": 0.47, "neighbours_A": {"W": [2.13, 2.13, 2.23, 2.26, 2.27, 2.33]}, "next_atom_beyond_those_A": 3.16, "Voronoi_volume_A3": 11.4, "Bader_charge_e": -1.17}, "over_the_lowest_form_eV": {"r²SCAN": 0.95}}, {"form": "H", "B": {"height_A": 2.75, "neighbours_A": {"W": [2.08, 2.11, 2.21, 2.21, 2.24, 2.25]}, "next_atom_beyond_those_A": 3.45, "Voronoi_volume_A3": 10.6, "Bader_charge_e": -1.27}, "over_the_lowest_form_eV": {"r²SCAN": 1.39}}, {"form": "I", "B": {"height_A": 2.2, "neighbours_A": {"W": [2.07, 2.12, 2.2, 2.22, 2.22, 2.24]}, "next_atom_beyond_those_A": 3.4, "Voronoi_volume_A3": 10.6, "Bader_charge_e": -1.24}, "over_the_lowest_form_eV": {"r²SCAN": 1.58}}], "main_hops": [{"hop": 1, "between_forms": ["G", "C"], "atoms_that_move_A": [["B", 1.68]], "B_at_the_top": {"height_A": 0.01, "neighbours_A": {"W": [2.17, 2.18, 2.22, 2.22]}, "next_atom_beyond_those_A": 2.67, "Voronoi_volume_A3": 12.1, "Bader_charge_e": -0.99}, "top_over_its_two_ends_eV": {"r²SCAN": [0.25, 0.38]}, "top_over_the_lowest_form_eV": {"r²SCAN": 1.2}}, {"hop": 2, "between_forms": ["D", "F"], "atoms_that_move_A": [["B", 1.69]], "B_at_the_top": {"height_A": 0.01, "neighbours_A": {"W": [2.17, 2.17, 2.22, 2.22]}, "next_atom_beyond_those_A": 2.68, "Voronoi_volume_A3": 12.1, "Bader_charge_e": -0.99}, "top_over_its_two_ends_eV": {"r²SCAN": [0.37, 0.32]}, "top_over_the_lowest_form_eV": {"r²SCAN": 1.23}}, {"hop": 3, "between_forms": ["C", "E"], "atoms_that_move_A": [["B", 2.06], ["W", 0.85]], "B_at_the_top": {"height_A": 0.01, "neighbours_A": {"W": [2.17, 2.17, 2.21, 2.22]}, "next_atom_beyond_those_A": 2.67, "Voronoi_volume_A3": 12.1, "Bader_charge_e": -0.99}, "top_over_its_two_ends_eV": {"r²SCAN": [0.5, 0.43]}, "top_over_the_lowest_form_eV": {"r²SCAN": 1.32}}, {"hop": 4, "between_forms": ["D", "D"], "atoms_that_move_A": [["B", 2.03], ["W", 0.99], ["W", 0.88], ["W", 0.88], ["W", 0.8], ["W", 0.8]], "B_at_the_top": {"height_A": 0.29, "neighbours_A": {"W": [2.07, 2.09, 2.29, 2.35, 2.44]}, "next_atom_beyond_those_A": 2.88, "Voronoi_volume_A3": 12.6, "Bader_charge_e": -0.92}, "top_over_its_two_ends_eV": {"r²SCAN": [1.11, 1.11]}, "top_over_the_lowest_form_eV": {"r²SCAN": 1.97}}, {"hop": 5, "between_forms": ["H", "I"], "atoms_that_move_A": [["B", 1.93]], "B_at_the_top": {"height_A": 2.36, "neighbours_A": {"W": [2.1, 2.11]}, "next_atom_beyond_those_A": 2.41, "Voronoi_volume_A3": 12.3, "Bader_charge_e": -0.93}, "top_over_its_two_ends_eV": {"r²SCAN": [0.69, 0.5]}, "top_over_the_lowest_form_eV": {"r²SCAN": 2.08}}, {"hop": 6, "between_forms": ["H", "A"], "atoms_that_move_A": [["B", 3.17]], "B_at_the_top": {"height_A": 2.35, "neighbours_A": {"W": [2.04, 2.04, 2.16, 2.17]}, "next_atom_beyond_those_A": 2.64, "Voronoi_volume_A3": 12.0, "Bader_charge_e": -0.96}, "top_over_its_two_ends_eV": {"r²SCAN": [1.88, 3.27]}, "top_over_the_lowest_form_eV": {"r²SCAN": 3.27}}, {"hop": 7, "between_forms": ["A", "I"], "atoms_that_move_A": [["B", 2.74]], "B_at_the_top": {"height_A": 1.18, "neighbours_A": {"W": [2.01, 2.01, 2.12, 2.17, 2.22]}, "next_atom_beyond_those_A": 3.18, "Voronoi_volume_A3": 11.4, "Bader_charge_e": -1.02}, "top_over_its_two_ends_eV": {"r²SCAN": [3.48, 1.9]}, "top_over_the_lowest_form_eV": {"r²SCAN": 3.48}}], "lowest_route_along_[001]": {"highest_hop": 4, "migration_barrier_eV": {"r²SCAN": 1.97, "PBEsol": 1.98, "RPBE": 1.87}}, "lowest_route_along_[1-20]": {"hops_in_a_repeat": 3, "repeat_A": {"[001]": 0.0, "[1-20]": 7.09}, "highest_hop": 7, "migration_barrier_eV": {"r²SCAN": 3.48, "PBEsol": 3.38, "RPBE": 3.16}}}], "result": {"in the perfect crystal": {"carried_in_r²SCAN_by": "B as an interstitial", "activation_energy_eV": {"r²SCAN": 1.7, "PBEsol": 1.6, "RPBE": 1.57}}, "along [001]": {"carried_in_r²SCAN_by": "B as an interstitial", "activation_energy_eV": {"r²SCAN": 2.26, "PBEsol": 2.31, "RPBE": 2.23}}, "along [1-20]": {"carried_in_r²SCAN_by": "B as an interstitial", "activation_energy_eV": {"r²SCAN": 3.77, "PBEsol": 3.72, "RPBE": 3.52}}, "segregation_energy_eV_negative_if_bound": {"r²SCAN": -4.2, "PBEsol": -4.16, "RPBE": -3.95}, "easiest_top_over_the_lowest_state_in_the_perfect_crystal_eV": {"r²SCAN": -1.93, "PBEsol": -1.85, "RPBE": -1.72}, "easiest_direction_less_the_perfect_crystal_eV": {"r²SCAN": 0.57, "PBEsol": 0.71, "RPBE": 0.67}, "agreement": "The methods agree on the sign. In r²SCAN, PBEsol and RPBE the activation energy is higher along the boundary. They span 0.14 eV, or 20% of the largest.", "with_the_segregation_energy_counted": {"about": "That difference plus the segregation energy is the change in the activation energy of the flux of B, while it's dilute and in equilibrium with the perfect crystal. A strongly bound one soon fills its sites, and then gains less.", "easiest_direction_less_the_perfect_crystal_eV": {"r²SCAN": -3.63, "PBEsol": -3.45, "RPBE": -3.29}, "agreement": "The methods agree on the sign. In r²SCAN, PBEsol and RPBE that flux has a lower activation energy along the boundary. They span 0.34 eV, or 9% of the largest."}, "log10_rates": {"about": "The common logarithm of (kT/h) exp(−E/kT), per second, with that activation energy as E. The prefactor is assumed, and entropies and correlation are left out, so it may be off by a few powers of ten.", "at_100_C": {"easiest direction": {"r²SCAN": -17.6, "PBEsol": -18.3, "RPBE": -17.2, "spread": 1.1}, "perfect crystal": {"r²SCAN": -10.1, "PBEsol": -8.7, "RPBE": -8.3, "spread": 1.8}}, "at_400_C": {"easiest direction": {"r²SCAN": -3.8, "PBEsol": -4.1, "RPBE": -3.5, "spread": 0.6}, "perfect crystal": {"r²SCAN": 0.4, "PBEsol": 1.2, "RPBE": 1.4, "spread": 1.0}}}}, "structures": {"of": "B as an interstitial, at the boundary, relaxed in r²SCAN", "cell_A": [[12.676, 0.0, 0.0], [0.0, 7.0861, 0.0], [0.0, 0.0, 26.4684]], "boundary_at_z_A": 13.23, "symbols": "W W W W W W W W W W W W W W W W W W W W W W W W W W W W W W W W W W W W W W W W W W W W W W W W W W W W W W W W W W W W W W W W W W W W W W W W W W W W W W W W W W W W W W W W W W W W W W W W W W W W W W W W W W W W W W W W W W W W W W W W W W W W W W W W W W W W W W W W W W W W W W W W W W B", "lowest_form_A": [[3.17, 1.64, 0.0], [10.77, 1.75, 0.14], [0.67, 1.76, 0.32], [5.54, 4.14, 1.03], [8.75, 4.18, 1.05], [2.37, 4.17, 1.06], [11.91, 4.21, 1.06], [7.13, 6.47, 1.43], [4.02, 6.43, 1.46], [10.3, 6.39, 1.52], [0.83, 6.36, 1.56], [5.5, 6.36, 24.9], [8.72, 6.39, 24.95], [2.32, 6.43, 25.01], [11.88, 6.47, 25.04], [7.11, 4.21, 25.4], [3.97, 4.17, 25.41], [10.26, 4.18, 25.42], [0.79, 4.14, 25.44], [5.67, 1.76, 26.15], [8.24, 1.75, 26.32], [5.56, 1.43, 2.3], [8.78, 1.4, 2.39], [2.38, 1.38, 2.48], [11.9, 1.37, 2.52], [7.16, 3.54, 3.09], [3.97, 3.53, 3.1], [10.34, 3.53, 3.12], [0.8, 3.51, 3.13], [5.57, 5.68, 3.7], [8.73, 5.68, 3.74], [2.4, 5.66, 3.76], [11.9, 5.66, 3.78], [7.14, 0.68, 4.45], [3.99, 0.68, 4.48], [10.31, 0.67, 4.5], [0.81, 0.67, 4.53], [5.56, 2.81, 5.18], [8.73, 2.81, 5.2], [2.4, 2.81, 5.23], [11.9, 2.81, 5.25], [7.14, 4.94, 5.87], [3.98, 4.94, 5.88], [10.31, 4.94, 5.89], [0.81, 4.93, 5.91], [5.56, -0.03, 6.58], [8.72, -0.03, 6.6], [2.4, 7.04, 6.63], [11.9, 7.04, 6.64], [7.14, 2.09, 7.31], [3.98, 2.08, 7.33], [10.31, 2.08, 7.33], [0.81, 2.06, 7.34], [5.56, 4.21, 7.98], [8.72, 4.21, 7.98], [2.4, 4.2, 8.01], [11.89, 4.2, 8.02], [7.14, 6.35, 8.7], [3.97, 6.34, 8.73], [10.31, 6.34, 8.73], [0.8, 6.33, 8.78], [5.56, 1.36, 9.45], [8.72, 1.36, 9.46], [2.39, 1.32, 9.49], [11.88, 1.32, 9.49], [7.14, 3.52, 10.09], [3.98, 3.49, 10.11], [10.29, 3.49, 10.11], [0.8, 3.44, 10.06], [5.55, 5.66, 10.73], [8.72, 5.65, 10.73], [2.38, 5.58, 10.89], [11.89, 5.58, 10.89], [7.14, 0.7, 11.67], [3.93, 0.62, 11.75], [10.34, 0.62, 11.75], [0.8, 0.58, 11.82], [5.55, 2.87, 12.17], [8.71, 2.88, 12.17], [2.4, 2.8, 12.17], [11.87, 2.81, 12.17], [7.13, 5.29, 12.89], [4.64, 5.43, 13.22], [9.61, 5.46, 13.22], [2.15, 5.4, 13.58], [12.1, 5.41, 13.58], [7.12, 2.97, 14.26], [3.93, 2.97, 14.28], [10.32, 2.98, 14.28], [0.79, 2.98, 14.26], [5.57, 0.68, 14.7], [8.67, 0.68, 14.7], [2.39, 0.79, 14.79], [11.84, 0.79, 14.8], [7.12, 5.68, 15.52], [3.93, 5.74, 15.72], [10.31, 5.75, 15.73], [0.78, 5.79, 15.78], [5.52, 3.59, 16.33], [8.72, 3.59, 16.33], [2.35, 3.61, 16.36], [11.89, 3.61, 16.36], [7.12, 1.43, 16.95], [3.95, 1.46, 17.0], [10.28, 1.46, 17.0], [0.78, 1.48, 17.01], [5.54, 6.43, 17.72], [8.69, 6.43, 17.72], [2.37, 6.44, 17.78], [11.87, 6.44, 17.78], [7.12, 4.29, 18.42], [3.94, 4.29, 18.46], [10.29, 4.29, 18.47], [0.78, 4.3, 18.5], [5.53, 2.16, 19.11], [8.7, 2.16, 19.12], [2.36, 2.16, 19.14], [11.87, 2.16, 19.15], [7.12, 7.12, 19.82], [3.94, 7.12, 19.85], [10.28, 0.04, 19.87], [0.77, 0.05, 19.9], [5.53, 5.0, 20.56], [8.7, 5.0, 20.57], [2.36, 5.0, 20.6], [11.87, 5.0, 20.6], [7.11, 2.87, 21.21], [3.94, 2.87, 21.24], [10.28, 2.87, 21.26], [0.77, 2.87, 21.29], [5.53, 0.72, 21.94], [8.7, 0.72, 21.96], [2.35, 0.73, 21.99], [11.86, 0.73, 22.01], [7.11, 5.7, 22.69], [3.94, 5.7, 22.71], [10.28, 5.71, 22.73], [0.77, 5.72, 22.77], [5.54, 3.55, 23.33], [8.68, 3.56, 23.34], [2.37, 3.56, 23.36], [11.86, 3.57, 23.38], [7.11, 1.4, 23.95], [3.96, 1.41, 23.99], [10.23, 1.43, 24.08], [0.78, 1.46, 24.18], [0.8, 4.39, 12.12]], "top_of_the_easiest_route_A": [[3.17, 1.64, 0.0], [10.77, 1.75, 0.14], [0.67, 1.76, 0.32], [5.54, 4.14, 1.03], [8.75, 4.18, 1.05], [2.37, 4.17, 1.06], [11.91, 4.21, 1.06], [7.13, 6.47, 1.43], [4.02, 6.43, 1.46], [10.3, 6.39, 1.52], [0.83, 6.36, 1.56], [5.5, 6.36, 24.9], [8.72, 6.39, 24.95], [2.32, 6.43, 25.01], [11.88, 6.47, 25.04], [7.11, 4.21, 25.4], [3.97, 4.17, 25.41], [10.26, 4.18, 25.42], [0.79, 4.14, 25.44], [5.67, 1.76, 26.15], [8.24, 1.75, 26.32], [5.57, 1.45, 2.29], [8.8, 1.42, 2.39], [2.4, 1.4, 2.48], [11.92, 1.38, 2.52], [7.17, 3.56, 3.08], [3.98, 3.55, 3.1], [10.35, 3.55, 3.11], [0.81, 3.54, 3.13], [5.58, 5.71, 3.7], [8.75, 5.7, 3.73], [2.42, 5.69, 3.76], [11.92, 5.68, 3.77], [7.16, 0.72, 4.44], [4.01, 0.71, 4.47], [10.33, 0.71, 4.5], [0.83, 0.7, 4.52], [5.58, 2.85, 5.17], [8.76, 2.85, 5.19], [2.42, 2.85, 5.22], [11.93, 2.85, 5.24], [7.17, 4.98, 5.86], [4.01, 4.98, 5.87], [10.34, 4.98, 5.88], [0.84, 4.98, 5.9], [5.59, 0.02, 6.57], [8.76, 0.02, 6.58], [2.43, 7.09, 6.62], [11.93, 7.09, 6.62], [7.17, 2.14, 7.29], [4.01, 2.13, 7.32], [10.35, 2.14, 7.31], [0.85, 2.13, 7.34], [5.59, 4.27, 7.96], [8.76, 4.28, 7.97], [2.44, 4.26, 8.01], [11.94, 4.27, 8.02], [7.18, 6.41, 8.67], [4.01, 6.4, 8.71], [10.36, 6.4, 8.7], [0.85, 6.38, 8.75], [5.59, 1.43, 9.43], [8.76, 1.44, 9.4], [2.44, 1.4, 9.48], [11.98, 1.41, 9.43], [7.16, 3.59, 10.07], [4.03, 3.56, 10.11], [10.33, 3.57, 10.09], [0.86, 3.54, 10.12], [5.6, 5.73, 10.72], [8.76, 5.72, 10.73], [2.49, 5.68, 10.85], [11.96, 5.64, 10.9], [7.18, 0.78, 11.56], [3.99, 0.7, 11.72], [10.48, 0.74, 11.5], [0.84, 0.61, 11.78], [5.59, 2.9, 12.16], [8.71, 2.97, 12.17], [2.42, 2.91, 12.18], [11.89, 2.96, 12.17], [7.05, 5.38, 12.92], [4.48, 5.32, 13.12], [9.56, 5.51, 13.23], [1.94, 5.32, 13.39], [12.04, 5.31, 13.55], [7.12, 2.98, 14.3], [3.91, 2.88, 14.29], [10.28, 2.89, 14.28], [0.75, 2.86, 14.3], [5.49, 0.6, 14.72], [8.54, 0.64, 14.98], [2.34, 0.68, 14.76], [11.81, 0.69, 14.83], [7.03, 5.6, 15.59], [3.85, 5.66, 15.65], [10.25, 5.66, 15.74], [0.74, 5.69, 15.77], [5.48, 3.52, 16.35], [8.67, 3.52, 16.39], [2.31, 3.52, 16.36], [11.84, 3.54, 16.38], [7.04, 1.38, 17.04], [3.9, 1.38, 17.0], [10.25, 1.39, 17.04], [0.73, 1.39, 17.03], [5.48, 6.36, 17.73], [8.65, 6.36, 17.78], [2.32, 6.37, 17.76], [11.83, 6.37, 17.79], [7.07, 4.24, 18.45], [3.9, 4.23, 18.46], [10.25, 4.23, 18.5], [0.74, 4.23, 18.5], [5.49, 2.1, 19.14], [8.67, 2.11, 19.16], [2.32, 2.1, 19.15], [11.84, 2.11, 19.17], [7.08, 7.07, 19.85], [3.91, 7.07, 19.86], [10.26, -0.01, 19.89], [0.74, -0.01, 19.9], [5.5, 4.96, 20.57], [8.67, 4.96, 20.59], [2.33, 4.96, 20.6], [11.84, 4.96, 20.61], [7.09, 2.83, 21.23], [3.91, 2.83, 21.25], [10.26, 2.83, 21.28], [0.75, 2.83, 21.3], [5.5, 0.68, 21.95], [8.68, 0.69, 21.97], [2.33, 0.69, 22.0], [11.85, 0.7, 22.02], [7.09, 5.67, 22.7], [3.92, 5.68, 22.71], [10.26, 5.69, 22.74], [0.75, 5.7, 22.77], [5.52, 3.52, 23.34], [8.67, 3.54, 23.36], [2.36, 3.54, 23.37], [11.84, 3.54, 23.38], [7.1, 1.37, 23.96], [3.94, 1.39, 23.99], [10.22, 1.41, 24.08], [0.77, 1.44, 24.18], [9.0, 0.68, 12.94]]}, "notes_on_the_results": {"doubts": ["For B as an interstitial, at the boundary: in this narrow cell it can travel through its periodic image, by a closed row of displaced atoms or by leaving a part of itself behind, which is no lone defect's route. Such forms, and the hops whose proposed paths do so, were set aside. ", "For B as an interstitial, at the boundary: its highest hop along [001] moves 6 atoms at once, by 6.4 Å in all, in a cell only 7.1 Å wide, so its barrier may depend on that width."]}, "run_times": ["search for forms and paths on the learned potential PET-MAD, 21 runs (128 to 147 atoms): 3 to 1,104 s each on 8 vCPUs (AMD EPYC, AMD EPYC 9755, Intel Xeon).", "search for forms and paths on the learned potential PET-MAD, 3 runs (147 atoms): 23 to 4,623 s each on 16 vCPUs (AMD EPYC 9755, Intel Xeon).", "r²SCAN relaxations of forms, paths and saddles in the DFT code, 43 runs (128 to 147 atoms): 159 to 4,342 s each on 8 vCPUs (AMD EPYC, AMD EPYC 9755, Intel Xeon).", "r²SCAN single point, with a search for lower electronic states, in the DFT code, 20 runs (128 to 147 atoms): 28 to 49 s each on one H100.", "PBEsol stresses of the perfect crystal, for its lattice, in the DFT code (1 atoms): 4 s on 16 vCPUs (AMD EPYC).", "PBEsol single point, with a search for lower electronic states, in the DFT code, 6 runs (129 to 147 atoms): 17 to 26 s each on one H100.", "RPBE stresses of the perfect crystal, for its lattice, in the DFT code (1 atoms): 5 s on 16 vCPUs (AMD EPYC).", "RPBE single point, with a search for lower electronic states, in the DFT code, 6 runs (128 to 147 atoms): 14 to 26 s each on one H100.", "r²SCAN relaxations of forms, paths and saddles in the DFT code, 3 runs (147 atoms): 11 to 51 s each on one H100.", "force constants on the learned potential PET-MAD, from which DFT's optimiser starts (147 atoms): 44 s on 8 vCPUs (AMD EPYC 9755).", "r²SCAN single point, with a search for lower electronic states, in the DFT code, 2 runs (128 to 146 atoms): 241 to 611 s each on 16 vCPUs (AMD EPYC, Intel Xeon).", "PBEsol single point, with a search for lower electronic states, in the DFT code, 2 runs (128 to 146 atoms): 88 to 849 s each on 16 vCPUs (AMD EPYC, Intel Xeon).", "RPBE single point, with a search for lower electronic states, in the DFT code, 2 runs (128 to 146 atoms): 81 to 449 s each on 16 vCPUs (AMD EPYC, Intel Xeon).", "PBEsol single point, with a search for lower electronic states, in the DFT code, 2 runs (128 to 129 atoms): 14 to 16 s each on one H200.", "r²SCAN single point, with a search for lower electronic states, in the DFT code (129 atoms): 30 s on one H200.", "RPBE single point, with a search for lower electronic states, in the DFT code, 2 runs (129 atoms): 15 to 21 s each on one H200."]}